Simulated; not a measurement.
{"formula": "Zr3Pd4Cu2", "space_group": "C2/m", "property": "Bader charges", "method": {"name": "r²SCAN, with Bader's analysis of the density", "program": "our DFT code", "known_error": "In our tests on over 100 crystals, our DFT code's and VASP's mean charges of an element differed by 0.01 e in the median, and by about 0.3 e at most, in perchlorates, where our DFT code's match a calculation with all the electrons."}, "notes": ["Sites are numbered by element in the order of the structure's list, and are given only where an element's atoms differ by 0.05 e or more.", "A Bader charge is not an oxidation state: in a salt it's usually smaller, and in an alloy it also counts how the atoms share the space.", "Our own script averages the atoms' charges, and gives any maximum of the density on a bond between two like atoms of a non-metal or metalloid to those atoms.", "Electrons between the atoms, as in an electride, count as an atom's unless the density has a maximum there."], "values": {"mean_charges_e": {"Zr": 1.66, "Pd": -1.0, "Cu": -0.5}, "charges_of_unlike_sites_e": {"Pd1": -0.77, "Pd2": -1.22}, "mean_basin_volumes_Å3": {"Zr": 13.3, "Pd": 19.7, "Cu": 15.2}}, "structure": {"cell": {"a": 13.315, "b": 3.473, "c": 6.973, "beta": 112.27}, "sites": [["Zr", "2a", 0, 0, 0], ["Zr", "4i", 0.1348, 0, 0.6634], ["Pd", "4i", 0.2045, 0, 0.3197], ["Pd", "4i", 0.4738, 0, 0.6791], ["Cu", "4i", 0.3254, 0, 0.0011]], "relaxed_in": "r²SCAN", "starting_structure": "a calculated one from the Alexandria database"}, "ground_state": {"method": "r²SCAN", "program": "our DFT code", "energy_above_hull_meV_per_atom": 31, "magnetic_order": "none"}, "run_times": {"this_property": ["Our DFT code, r²SCAN single point with Bader charges (9 atoms, 588 k-points): 23 s on 16 vCPUs (Intel Xeon)."]}}